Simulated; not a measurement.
{"case": "Cl as an interstitial at the interface of NiGe(212) on Ge(001)", "method": "The results below are calculated by density functional theory, and not measured. Each follows the name of its functional. The learned potential PET-MAD relaxed 337 starting structures. From its lowest, the roomiest holes, forms found in other regions and displacements of the best, r²SCAN in our DFT code (PAW, 500 eV, Gaussian smearing of 0.1 eV) relaxed 39 to 0.02 eV/Å on a shifted 3×3 k-mesh, and gave the listed sites' values on 6×5. The slab has a dipole correction. Its two ends are held, at the distance that PET-MAD's relaxation or else the clean cell gave, unless r²SCAN's stress across it was over 0.3 GPa and so reset that. HSE06, also in our DFT code, ran on the whole cell at r²SCAN's structures. Its value is its difference from r²SCAN on 2×2, added to r²SCAN's. Taking that on 2×2 with another shift instead moves the energies and shifts that are given by up to 0.04 eV. For 2 of HSE06's sites our DFT code warned that a state with a gap or unpaired electrons might lie lower, which wasn't pursued. Band edges are the bulk crystal's in the same functional, placed in the cell by the potential at its atoms. For the lower density, only each region's lowest site, and any undistorted rival of a distorted one, were relaxed again by r²SCAN in a wider cell, with spin where they had it and values on 2×4. The meshes leave a change of under about 0.03 eV between the densities unresolved. A site has spin only where a moment is given. Nothing has spin–orbit coupling.", "check_against_measurements": "This method failed its check against measurements: r²SCAN missed 14 segregation and partition energies at silicides and germanides by 0.46 eV (root mean square), against 0.28 eV for guessing zero, though nearly all of those rest on one study each and about half weren't at equilibrium. Its shifts at the lowest site missed 22 measured changes in the effective barrier, mostly at unknown densities of dopant, by 0.26 eV, against 0.29 eV for guessing no change, and had the right sign for only 11 of the 15 that were 0.1 eV or more. No measurement tested the segregation energy from the semiconductor's interior, which site is lowest, the barriers themselves, or any value in HSE06 or at the lower density.", "numerical_checks": "In 24 cases at contacts, r²SCAN single points in VASP came within 0.08 eV of our DFT code's for one segregation energy each and any shift, and a finer k-mesh moved those by up to 0.04 eV. A longer search found no lower site for that energy but for a form of Se in Si that only a dense sheet can take. A slab thinner by a fifth moved four dopants' energies at one contact by up to 0.07 eV from the semiconductor's interior and 0.13 eV from the metal's.", "limits": "This is one ordered interface at 0 K, with one dopant atom in each cell. It has no steps, dislocations, vacancies, clusters or second phases, which can dominate a real sample, and nothing tests whether so much of the dopant would dissolve.", "interface": "Calculated figures here are r²SCAN's, unless another method is named. NiGe (MnP type, space group Pnma, with a = 5.31, b = 3.45 and c = 5.80 Å before straining) is laid with its (212) face on Ge(001), and its [−1 0 1] direction along the semiconductor's [1 −1 0]. The semiconductor has r²SCAN's own lattice, and the contact is strained to fit it, by +2.1% along that direction and +1.1% across it, with a shear strain of 2.2%. That leaves it under a mean tension of 3.5 GPa, which a relaxed film lacks. That stress lowers a dopant's energy inside the contact by about 0.11 eV for each 5 Å³ that it adds, and does the opposite for one that shrinks the crystal. This orientation was picked because it fits a small cell, and needn't be the one in which a real film grows. The Ge ends in a plane of 3 Ge (a whole one has 4), with 1 bond between those atoms. The next plane has 1 Ni, and the one over it 4 Ni and 4 Ge. At the interface, 1 Ni lies off the contact's own sites, and is counted with it. The bonds from the semiconductor to the contact, up to 1.2 times the sum of the covalent radii, are 10 Ge–Ni of 2.33 to 2.55 Å and 3 Ge–Ge of 2.63 to 2.83 Å. The slab has 30 Å of the semiconductor under 17 Å of the contact. The contact's far face is held on the strained crystal's sites, and is bare. Hydrogen closes every bond of the semiconductor's far face. The learned potential PET-MAD searched over where each crystal ends and how the two lie, with single atoms of Ni and Ge added or removed, and r²SCAN relaxed 10 of its lowest structures. The lowest of those was taken. Short anneals with that potential then found no lower arrangement of the same atoms. The search may have missed a lower structure, and kept only abrupt ones, so any mixing or further reaction of the two crystals is left out. The structure wasn't compared with a measured one.", "definitions": "The segregation energy is that of the cell with Cl on the lowest site found at the interface, less that with it on the lowest found in one side's interior, both as an interstitial. It is negative where the dopant prefers the interface, which reaches from about 3.6 Å under the boundary to 3.9 Å over it. The boundary is the height at which Ge, below, meets NiGe. The energies in sites count from that lowest site at the interface. Every cell is neutral and has one dopant, so in an interior too the dopants form a sheet. Its carriers can pass to the other side, 1 to 2 nm away, so that reference isn't a bulk crystal's at a set Fermi level. The shift is the doped cell's barrier for electrons less the clean cell's, from the electrostatic potential at the deep atoms of each side, so that it includes any band bending in the first 1 to 2 nm. The barrier for holes changes by as much the other way. A barrier lies between the Fermi level and a band edge of bulk Ge, and is negative where the Fermi level is in that band. Cl was also tried in place of Ge or Ni, with DFT only where the potential put that near the lowest. Sites that replace different atoms are compared at the chemical potentials that the crystals Ge and NiGe set.", "warnings": ["HSE06 had a coarse k-mesh here, on which other contacts' shifts were up to about 0.1 eV off.", "In r²SCAN the fit leaves NiGe under a mean tension of 3.5 GPa, which can move a misfitting dopant's energy there by tenths of an eV from a relaxed film's.", "Some of these results are doubtful; see the notes after them."], "dopant_density_in_1e14_per_cm2": 1.55, "segregation_energy_eV": {"from the interior of Ge": {"r2SCAN": -2.08, "HSE06": -2.01}, "from the interior of NiGe": {"r2SCAN": -3.16, "HSE06": -3.1}}, "electron_barrier_shift_eV": {"r2SCAN": -0.11, "HSE06": -0.15}, "lowest_site_at_the_interface": {"relaxed_in": "r2SCAN", "place": "the interface", "sort": "as an interstitial", "height_over_the_boundary_A": -1.0, "neighbours": "2 Ge at 2.26 to 2.56 Å", "largest_move_of_another_atom_A": 0.7}, "partition_energy_eV": {"inside NiGe less inside Ge": {"r2SCAN": 1.08, "HSE06": 1.09}}, "barriers_eV": {"r2SCAN": {"clean": {"for electrons": 0.35, "for holes": 0.01}, "doped": {"for electrons": 0.24, "for holes": 0.12}}, "HSE06": {"clean": {"for electrons": 0.61, "for holes": 0.13}, "doped": {"for electrons": 0.46, "for holes": 0.28}}}, "at_a_lower_density_in_r2SCAN": {"dopant_density_in_1e14_per_cm2": 0.78, "segregation_energy_eV": {"from the interior of Ge": -1.98, "from the interior of NiGe": -3.08}, "electron_barrier_shift_eV": -0.07, "neighbours_at_the_interface": "2 Ge at 2.27 to 2.48 Å"}, "over_all_sorts_of_site_in_r2SCAN": {"lowest_sort": {"at the interface": "as an interstitial", "inside Ge": "as an interstitial", "inside NiGe": "in place of Ge"}, "segregation_energy_eV": {"from the interior of Ge": -2.08, "from the interior of NiGe": -1.37}, "electron_barrier_shift_eV": -0.11}, "sites": [{"relaxed_in": "r2SCAN", "place": "the interior of Ge", "sort": "as an interstitial", "height_over_the_boundary_A": -15.5, "neighbours": "2 Ge at 2.30 to 2.31 Å", "largest_move_of_another_atom_A": 0.9, "counts_as_the_interface": false, "energy_eV": {"r2SCAN": 2.09}, "raises_the_upper_ends_levels_against_the_lowers_by_eV": {"r2SCAN": 0.54}}, {"relaxed_in": "r2SCAN", "place": "the interior of Ge", "sort": "as an interstitial", "height_over_the_boundary_A": -15.0, "neighbours": "2 Ge at 2.29 to 2.32 Å", "largest_move_of_another_atom_A": 0.9, "counts_as_the_interface": false, "energy_eV": {"r2SCAN": 2.08, "HSE06": 2.01}, "raises_the_upper_ends_levels_against_the_lowers_by_eV": {"r2SCAN": 0.56}}, {"relaxed_in": "r2SCAN", "place": "the interface", "sort": "as an interstitial", "height_over_the_boundary_A": -2.1, "neighbours": "2 Ge at 2.32 to 2.39 Å", "largest_move_of_another_atom_A": 0.6, "counts_as_the_interface": true, "energy_eV": {"r2SCAN": 0.59}, "electron_barrier_shift_eV": {"r2SCAN": -0.25}}, {"relaxed_in": "r2SCAN", "place": "the interface", "sort": "as an interstitial", "height_over_the_boundary_A": -1.0, "neighbours": "2 Ge at 2.26 to 2.56 Å", "largest_move_of_another_atom_A": 0.7, "counts_as_the_interface": true, "energy_eV": {"r2SCAN": 0.0, "HSE06": 0.0}, "electron_barrier_shift_eV": {"r2SCAN": -0.11, "HSE06": -0.15}}, {"relaxed_in": "r2SCAN", "place": "the interface", "sort": "as an interstitial", "height_over_the_boundary_A": -0.7, "neighbours": "4 Ge at 2.42 to 2.89 Å", "counts_as_the_interface": true, "energy_eV": {"r2SCAN": 0.3}, "electron_barrier_shift_eV": {"r2SCAN": 0.04}}, {"relaxed_in": "r2SCAN", "place": "the interface", "sort": "as an interstitial", "height_over_the_boundary_A": -0.2, "neighbours": "1 Ni at 2.29 Å", "largest_move_of_another_atom_A": 0.8, "counts_as_the_interface": true, "energy_eV": {"r2SCAN": 0.33}, "electron_barrier_shift_eV": {"r2SCAN": -0.01}}, {"relaxed_in": "r2SCAN", "place": "the interface", "sort": "in place of Ge", "height_over_the_boundary_A": 0.0, "neighbours": "1 Ni at 2.18 Å", "replaces_atom": 102, "moved_off_that_site_A": 1.9, "counts_as_the_interface": true, "energy_eV": {"r2SCAN": 0.07}, "electron_barrier_shift_eV": {"r2SCAN": 0.08}}, {"relaxed_in": "r2SCAN", "place": "the interior of NiGe", "sort": "in place of Ge", "height_over_the_boundary_A": 7.5, "neighbours": "5 Ni at 2.27 to 2.72 Å", "replaces_atom": 135, "counts_as_the_interface": false, "energy_eV": {"r2SCAN": 1.39}}, {"relaxed_in": "r2SCAN", "place": "the interior of NiGe", "sort": "in place of Ge", "height_over_the_boundary_A": 8.8, "neighbours": "4 Ni at 2.25 to 2.50 Å", "replaces_atom": 133, "counts_as_the_interface": false, "energy_eV": {"r2SCAN": 1.37}}, {"relaxed_in": "r2SCAN", "place": "the interior of NiGe", "sort": "as an interstitial", "height_over_the_boundary_A": 9.7, "neighbours": "1 Ni at 2.17 Å and 2 Ge at 2.45 to 2.52 Å", "largest_move_of_another_atom_A": 2.0, "counts_as_the_interface": false, "energy_eV": {"r2SCAN": 3.16, "HSE06": 3.1}}], "change_in_an_electrons_potential_energy": {"about": "In r²SCAN, with the dopant on that lowest site: the median over the other atoms in slices of 4 Å, against the deep atoms of Ge.", "height_over_the_boundary_A": [-29, -26, -22, -19, -14, -10, -6, -2, 2, 6, 10, 14, 17], "eV": [0.0, 0.0, 0.0, 0.0, 0.0, 0.0, -0.02, -0.04, 0.08, 0.1, 0.11, 0.1, 0.11]}, "structures": {"about": "Cartesian positions in Å, both relaxed in r²SCAN. The doped one has the lowest site at the interface, and began from PET-MAD's relaxed structure. Atoms count from 1.", "cell": [[-8.0261, 0.0, 0.0], [-4.013, -8.0261, 0.0], [0.0, 0.0, 61.3178]], "boundary_z": 37.63, "held_atoms": [1, 2, 8, 9, 15, 16, 22, 23, 29, 30, 31, 32, 33, 34, 35, 36, 161, 164, 165, 169, 170, 171, 172, 173, 174, 175, 176], "clean": ["Ge -8.327 -8.018 7.884", "Ge -7.975 -6.011 9.213", "Ge -1.960 -1.998 10.627", "Ge -6.022 -8.018 12.041", "Ge -8.028 -4.005 13.458", "Ge -8.022 -1.999 14.876", "Ge -6.016 -6.011 16.294", "Ge -4.314 -8.018 7.884", "Ge -3.962 -6.011 9.213", "Ge -5.973 -1.998 10.627", "Ge -10.035 -8.018 12.041", "Ge -4.015 -4.005 13.458", "Ge -4.009 -1.999 14.876", "Ge -10.029 -6.011 16.294", "Ge -4.315 -4.005 7.884", "Ge -3.962 -1.998 9.213", "Ge -9.986 -6.011 10.627", "Ge -2.009 -4.005 12.041", "Ge -8.028 -8.018 13.458", "Ge -8.022 -6.012 14.875", "Ge -2.003 -1.999 16.295", "Ge -8.328 -4.005 7.884", "Ge -7.975 -1.998 9.213", "Ge -5.973 -6.011 10.627", "Ge -6.022 -4.005 12.041", "Ge -4.015 -8.018 13.458", "Ge -4.009 -6.012 14.875", "Ge -6.016 -1.999 16.295", "H -9.834 -8.018 7.622", "H -7.677 -8.018 6.501", "H -11.690 -8.018 6.501", "H -5.821 -8.017 7.622", "H -5.822 -4.005 7.623", "H -3.665 -4.005 6.501", "H -9.835 -4.005 7.624", "H -7.679 -4.005 6.500", "Ge -6.015 -4.005 17.713", "Ge -4.008 -8.018 19.131", "Ge -4.008 -6.013 20.551", "Ge -6.014 -1.999 21.969", "Ge -10.027 -8.019 23.389", "Ge -4.007 -4.003 24.806", "Ge -4.011 -2.003 26.234", "Ge -10.023 -6.007 27.647", "Ge -1.994 -4.003 29.072", "Ge -8.004 -8.020 30.460", "Ge -2.002 -4.006 17.713", "Ge -8.022 -8.018 19.131", "Ge -8.021 -6.012 20.551", "Ge -2.001 -1.997 21.968", "Ge -6.014 -8.020 23.393", "Ge -8.021 -4.004 24.802", "Ge -8.017 -2.002 26.226", "Ge -6.014 -6.004 27.632", "Ge -6.019 -4.021 29.079", "Ge -4.020 -8.000 30.472", "Ge -6.015 -8.018 17.712", "Ge -8.022 -4.006 19.133", "Ge -8.021 -1.998 20.549", "Ge -6.015 -6.014 21.972", "Ge -6.013 -4.005 23.386", "Ge -4.005 -8.019 24.811", "Ge -4.002 -6.007 26.223", "Ge -6.019 -2.006 27.660", "Ge -10.029 -8.014 29.065", "Ge -4.002 -4.009 30.489", "Ge -10.028 -8.018 17.712", "Ge -4.009 -4.006 19.133", "Ge -4.008 -1.998 20.549", "Ge -10.028 -6.012 21.971", "Ge -2.002 -4.002 23.385", "Ge -8.023 -8.022 24.812", "Ge -8.023 -6.008 26.220", "Ge -1.996 -2.002 27.644", "Ge -6.009 -8.009 29.038", "Ge -8.023 -4.017 30.513", "Ge -8.034 -6.051 31.919", "Ge -1.992 -2.015 33.305", "Ge -2.011 0.002 34.707", "Ge -7.992 -3.668 36.175", "Ge -8.164 -0.377 36.301", "Ge -4.005 -6.008 31.919", "Ge -6.003 -1.899 33.290", "Ge -6.072 -0.025 34.925", "Ge -4.024 -4.022 35.978", "Ge -3.429 -2.050 37.419", "Ge -3.994 -1.988 31.882", "Ge -10.035 -6.097 33.370", "Ge -9.957 -4.063 34.710", "Ge -7.950 -7.972 36.207", "Ge -7.044 -6.281 37.838", "Ge -8.019 -1.973 31.887", "Ge -6.021 -5.994 33.326", "Ge -6.053 -3.903 34.651", "Ge -4.537 -5.991 37.373", "Ni -3.204 -5.627 39.341", "Ni -7.289 -4.038 38.423", "Ni -4.328 -7.911 38.760", "Ni -4.584 -1.475 39.584", "Ge -2.176 -1.241 39.582", "Ge -4.894 -3.820 39.074", "Ge -9.565 -4.264 38.578", "Ge -6.861 -1.760 38.917", "Ni -7.002 -0.674 40.966", "Ni -7.122 -7.166 40.094", "Ni -8.598 -2.871 40.408", "Ni -4.529 -4.414 41.367", "Ge -10.191 -4.484 41.231", "Ge -4.729 -6.772 40.774", "Ge -9.454 -7.114 40.092", "Ge -6.961 -4.830 40.625", "Ni -6.887 -3.663 42.636", "Ni -2.888 -2.164 41.725", "Ni -8.452 -5.973 42.143", "Ni -4.403 -7.430 43.036", "Ge -10.069 -7.528 42.881", "Ge -8.555 -1.749 42.454", "Ge -5.249 -2.107 41.848", "Ge -6.780 -7.850 42.342", "Ni -2.790 -5.189 43.443", "Ge -5.151 -5.120 43.577", "Ni -8.927 -2.122 37.745", "Ni -6.776 -6.695 44.350", "Ni -4.292 -0.951 43.841", "Ni -8.276 -2.455 44.701", "Ge -5.925 -2.504 44.584", "Ge -8.430 -4.795 44.142", "Ge -2.634 -2.848 44.004", "Ni -2.655 -1.679 46.018", "Ni -6.696 -0.182 45.124", "Ni -4.187 -3.954 45.522", "Ni -8.161 -5.463 46.401", "Ge -5.807 -5.525 46.289", "Ge -8.330 -7.805 45.856", "Ge -1.021 -0.128 45.258", "Ge -10.541 -5.875 45.690", "Ni -2.521 -4.713 47.698", "Ni -6.574 -3.202 46.813", "Ni -4.065 -6.998 47.196", "Ni -4.039 -0.470 48.115", "Ge -1.688 -0.535 47.999", "Ge -4.190 -2.807 47.545", "Ge -8.928 -3.136 46.936", "Ge -6.416 -0.868 47.391", "Ni -10.414 -7.730 49.405", "Ni -6.454 -6.233 48.504", "Ni -7.957 -1.975 48.898", "Ni -3.908 -3.528 49.793", "Ge -9.568 -3.552 49.637", "Ge -4.073 -5.838 49.193", "Ge -8.797 -6.158 48.640", "Ge -6.293 -3.890 49.076", "Ni -6.317 -2.745 51.091", "Ni -2.323 -1.271 50.255", "Ni -7.833 -4.985 50.593", "Ni -3.788 -6.484 51.423", "Ge -9.451 -6.551 51.407", "Ge -7.968 -0.801 50.918", "Ge -4.679 -1.190 50.347", "Ge -6.164 -6.933 50.762", "Ni -6.199 -5.740 52.740", "Ni -2.194 -4.256 51.807", "Ni -7.706 -8.019 52.254", "Ni -7.701 -1.494 53.126", "Ge -5.348 -1.563 53.013", "Ge -7.874 -3.815 52.664", "Ge -4.553 -4.171 52.068", "Ge -1.996 -1.959 52.549", "Ni -2.071 -0.742 54.432", "Ni -10.135 -7.265 53.550", "Ni -3.611 -3.020 53.935", "Ni -7.586 -4.522 54.818", "Ge -5.234 -4.591 54.704", "Ge -7.746 -6.860 54.256", "Ge -4.461 -7.197 53.663", "Ge -9.975 -4.928 54.111"], "doped": ["Ge -8.327 -8.018 7.518", "Ge -7.975 -6.011 8.848", "Ge -1.962 -2.013 10.266", "Ge -6.032 -8.037 11.684", "Ge -8.040 -4.036 13.106", "Ge -8.040 -2.034 14.529", "Ge -6.036 -6.060 15.950", "Ge -4.314 -8.018 7.519", "Ge -3.962 -6.011 8.848", "Ge -5.975 -2.013 10.266", "Ge -10.045 -8.037 11.684", "Ge -4.027 -4.036 13.106", "Ge -4.027 -2.034 14.528", "Ge -10.049 -6.060 15.950", "Ge -4.315 -4.005 7.519", "Ge -3.962 -1.998 8.848", "Ge -9.988 -6.026 10.266", "Ge -2.018 -4.024 11.684", "Ge -8.040 -8.050 13.106", "Ge -8.040 -6.047 14.527", "Ge -2.023 -2.046 15.952", "Ge -8.328 -4.005 7.518", "Ge -7.975 -1.998 8.848", "Ge -5.975 -6.026 10.266", "Ge -6.031 -4.024 11.684", "Ge -4.027 -8.049 13.106", "Ge -4.027 -6.047 14.527", "Ge -6.036 -2.046 15.952", "H -9.834 -8.018 7.256", "H -7.677 -8.018 6.135", "H -11.690 -8.018 6.135", "H -5.821 -8.017 7.256", "H -5.822 -4.005 7.257", "H -3.665 -4.005 6.135", "H -9.835 -4.005 7.258", "H -7.679 -4.004 6.134", "Ge -6.042 -4.058 17.373", "Ge -4.037 -8.082 18.798", "Ge -4.043 -6.081 20.223", "Ge -6.051 -2.081 21.641", "Ge -10.070 -8.108 23.065", "Ge -4.052 -4.097 24.496", "Ge -4.062 -2.097 25.931", "Ge -10.084 -6.137 27.319", "Ge -2.076 -4.145 28.739", "Ge -8.061 -8.140 30.188", "Ge -2.029 -4.058 17.374", "Ge -8.051 -8.081 18.799", "Ge -8.056 -6.080 20.224", "Ge -2.039 -2.081 21.639", "Ge -6.060 -8.110 23.066", "Ge -8.065 -4.099 24.492", "Ge -8.069 -2.101 25.924", "Ge -6.064 -6.126 27.319", "Ge -6.075 -4.147 28.767", "Ge -4.070 -8.105 30.205", "Ge -6.042 -8.069 17.374", "Ge -8.050 -4.071 18.797", "Ge -8.056 -2.068 20.218", "Ge -6.051 -6.094 21.649", "Ge -6.056 -4.088 23.069", "Ge -4.054 -8.125 24.486", "Ge -4.059 -6.121 25.898", "Ge -6.071 -2.113 27.365", "Ge -10.083 -8.120 28.778", "Ge -4.064 -4.151 30.190", "Ge -10.055 -8.069 17.374", "Ge -4.038 -4.072 18.797", "Ge -4.044 -2.069 20.217", "Ge -10.065 -6.092 21.649", "Ge -2.045 -4.086 23.069", "Ge -8.068 -8.122 24.491", "Ge -8.072 -6.115 25.904", "Ge -2.051 -2.109 27.350", "Ge -6.061 -8.115 28.760", "Ge -8.108 -4.185 30.158", "Ge -8.105 -6.163 31.648", "Ge -2.027 -2.173 32.991", "Ge -2.044 -0.152 34.381", "Ge -7.989 -3.553 36.088", "Ge -8.256 -0.428 36.059", "Ge -4.064 -6.111 31.692", "Ge -6.129 -2.169 32.903", "Ge -6.286 -0.300 34.449", "Ge -3.995 -4.078 35.792", "Ge -3.420 -2.168 37.357", "Ge -4.056 -2.135 31.585", "Ge -10.078 -6.187 33.149", "Ge -9.922 -4.121 34.520", "Ge -8.144 -8.620 35.578", "Ge -6.483 -6.026 38.063", "Ge -8.115 -2.159 31.507", "Ge -6.110 -6.089 33.096", "Ge -6.092 -4.020 34.495", "Ge -4.083 -6.112 37.164", "Ni -3.194 -5.553 39.289", "Ni -7.241 -3.881 38.399", "Ni -4.529 -7.810 38.781", "Ni -4.595 -1.345 39.517", "Ge -2.229 -1.194 39.555", "Ge -4.867 -3.708 39.027", "Ge -9.516 -4.192 38.579", "Ge -6.905 -1.588 38.862", "Ni -7.010 -0.564 40.942", "Ni -7.058 -7.062 40.101", "Ni -8.594 -2.768 40.362", "Ni -4.520 -4.318 41.331", "Ge -10.181 -4.406 41.221", "Ge -4.689 -6.672 40.803", "Ge -9.406 -7.029 40.091", "Ge -6.972 -4.701 40.622", "Ni -6.862 -3.581 42.641", "Ni -2.891 -2.092 41.701", "Ni -8.428 -5.891 42.129", "Ni -4.379 -7.368 43.044", "Ge -10.046 -7.453 42.868", "Ge -8.544 -1.678 42.431", "Ge -5.251 -2.011 41.799", "Ge -6.757 -7.780 42.336", "Ni -2.779 -5.124 43.437", "Ge -5.136 -5.054 43.561", "Ni -8.966 -2.046 37.655", "Ni -6.761 -6.631 44.341", "Ni -4.282 -0.887 43.816", "Ni -8.267 -2.387 44.684", "Ge -5.909 -2.440 44.580", "Ge -8.412 -4.727 44.135", "Ge -2.626 -2.783 43.984", "Ni -2.645 -1.628 46.008", "Ni -6.676 -0.126 45.113", "Ni -4.173 -3.899 45.508", "Ni -8.148 -5.412 46.392", "Ge -5.791 -5.475 46.286", "Ge -8.314 -7.753 45.844", "Ge -1.008 -0.070 45.255", "Ge -10.531 -5.823 45.681", "Ni -2.508 -4.671 47.693", "Ni -6.563 -3.156 46.804", "Ni -4.052 -6.953 47.194", "Ni -4.029 -0.431 48.105", "Ge -1.678 -0.494 47.997", "Ge -4.176 -2.766 47.539", "Ge -8.919 -3.088 46.923", "Ge -6.407 -0.824 47.380", "Ni -10.407 -7.699 49.401", "Ni -6.446 -6.194 48.499", "Ni -7.951 -1.940 48.890", "Ni -3.902 -3.496 49.787", "Ge -9.559 -3.523 49.636", "Ge -4.062 -5.804 49.194", "Ge -8.791 -6.125 48.629", "Ge -6.288 -3.856 49.068", "Ni -6.315 -2.722 51.087", "Ni -2.317 -1.248 50.250", "Ni -7.826 -4.965 50.587", "Ni -3.782 -6.470 51.422", "Ge -9.443 -6.534 51.408", "Ge -7.960 -0.781 50.919", "Ge -4.675 -1.165 50.339", "Ge -6.162 -6.913 50.755", "Ni -6.199 -5.740 52.740", "Ni -2.192 -4.243 51.804", "Ni -7.702 -8.012 52.251", "Ni -7.701 -1.494 53.126", "Ge -5.348 -1.563 53.013", "Ge -7.871 -3.810 52.663", "Ge -4.555 -4.163 52.062", "Ge -1.999 -1.950 52.543", "Ni -2.071 -0.742 54.432", "Ni -10.135 -7.265 53.550", "Ni -3.611 -3.020 53.936", "Ni -7.586 -4.522 54.818", "Ge -5.234 -4.591 54.704", "Ge -7.746 -6.860 54.256", "Ge -4.461 -7.197 53.663", "Ge -9.975 -4.928 54.112", "Cl -8.494 -6.631 36.595"]}, "notes_on_the_results": {"warnings": ["In r²SCAN the Fermi level of the clean cell lies at or past a band edge of Ge. Carriers then limit the shift, which depends on the method's gap and the slab's thickness.", "Inside NiGe, r²SCAN puts Cl 1.79 eV lower in place of Ge, so the main value from there isn't counted from its lowest site."]}, "run_times": ["r²SCAN relaxation in our DFT code, 59 runs (176 to 177 atoms): 513 to 2,799 s each on 16 vCPUs (AMD EPYC).", "search of the dopant's sites with the learned potential PET-MAD (176 atoms): 703 s on 16 vCPUs (Intel Xeon).", "r²SCAN single point in our DFT code, 10 runs (2 to 177 atoms): 5 to 289 s each on 16 vCPUs (AMD EPYC).", "r²SCAN relaxation in our DFT code (177 atoms): 1,205 s on 32 vCPUs (AMD EPYC).", "run in our DFT code that needed a larger machine, 3 runs (177 atoms): 654 to 1,335 s each on 32 vCPUs (AMD EPYC).", "r²SCAN relaxation in our DFT code, 7 runs (177 to 353 atoms): 480 to 1,776 s each on 60 vCPUs (Intel Xeon).", "r²SCAN single point in our DFT code, 17 runs (176 to 353 atoms): 300 to 1,995 s each on 32 vCPUs (AMD EPYC).", "HSE06 single point in our DFT code, 8 runs (176 to 177 atoms): 414 to 719 s each on 32 vCPUs (AMD EPYC).", "r²SCAN band edges of a bulk crystal in our DFT code, 2 runs (2 atoms): 6 to 7 s each on 16 vCPUs (AMD EPYC).", "HSE06 band edges of a bulk crystal in our DFT code (2 atoms): 9 s on 16 vCPUs (AMD EPYC)."]}